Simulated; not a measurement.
{"formula": "CsSr(N3)3", "space_group": "C2/c", "property": "effective masses", "method": {"name": "r²SCAN without spin–orbit coupling or phonons, as the bare bands' conductivity masses, averaged over each edge's carriers at 300 K", "program": "The DFT code and BoltzTraP2 26.3.1", "known_error": "We have no test on bands as narrow as its holes', whose masses depend strongly on the functional, and whose real carriers often hop as small polarons, while in our tests the electrons' masses of 12 semiconductors were 8% off HSE06's."}, "notes": ["A carrier's mass is the harmonic mean over directions.", "The distance to the next band is the least at one k-point, among the states within 0.1 eV of the edge.", "Coordinates of k are in the reciprocal axes of the conventional cell.", "The remaining notes are on the crystal's structure and ground state.", "r²SCAN makes azides too stable beside N₂. So an azide can seem stable though the real one would release energy by giving off N₂.", "The gap in r²SCAN is typically 20 to 30% too narrow, by our tests."], "values": {"electron_mass_mₑ": 1.9, "electron_masses_by_direction_mₑ": {"at 7° from [10−1]": 1.1, "along b": 2.5, "at 6° from [101]": 4.4}, "electron_density_of_states_mass_mₑ": 2.0, "effective_density_of_conduction_states_at_300_K_per_cm3": 6.9e+19, "conduction_bottom_at": "Γ", "distance_to_the_next_conduction_band_eV": 0.28, "hole_mass_mₑ": 5.4, "hole_masses_by_direction_mₑ": {"normal to the bc plane": 3.2, "along c": 7.6, "along b": 9.7}, "hole_density_of_states_mass_mₑ": 5.0, "effective_density_of_valence_states_at_300_K_per_cm3": 2.8e+20, "valence_top_at": "zone-boundary point k = (0, 1, 0)", "distance_to_the_next_valence_band_eV": 0.0}, "structure": {"cell": {"a": 9.162, "b": 10.19, "c": 9.04, "beta": 120.03}, "sites": [["Cs", "4e", 0, 0.2971, 0.25], ["Sr", "4e", 0, 0.7393, 0.25], ["N", "4a", 0, 0, 0], ["N", "8f", 0.0603, 0.1039, 0.5486], ["N", "8f", 0.1742, 0.4149, 0.6516], ["N", "8f", 0.1964, 0.4854, 0.102], ["N", "8f", 0.2181, 0.3842, 0.053]], "relaxed_in": "r²SCAN", "starting_structure": "a measured one from the Crystallography Open Database"}, "ground_state": {"method": "r²SCAN", "program": "dft", "energy_above_hull_meV_per_atom": 36, "magnetic_order": "none"}, "run_times": {"this_property": ["r²SCAN single point with band energies, 5 runs (22 atoms, 32 k-points): from 10 s (bands at 46 k-points) to 34 s (bands at 320 k-points) on 16 vCPUs (AMD EPYC), summing to 2.0 min.", "BoltzTraP2, band interpolation and Boltzmann transport (22 atoms, 10 bands, 555 irreducible k-points): 7 s on 4 vCPUs (AMD EPYC).", "Together these used 32 vCPU-minutes."]}}